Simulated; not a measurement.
{"formula": "Li4CrTi3S8", "space_group": "Cm", "property": "refractive index and optical absorption", "method": {"name": "r²SCAN by independent particles, moved to HSE06's gap, without excitons, local fields, phonons or spin–orbit coupling", "program": "dft", "known_error": "We have no test on magnets, and in our tests on 54 other crystals with direct gaps over 1.2 eV, it missed the refractive index measured below the gap by 3% on average."}, "notes": ["HSE06 can open a false gap in a magnetic chalcogenide, pnictide or intermetallic compound of V, Cr, Fe, Co or Ni that is really a metal, or make a real gap far too wide: in one of our tests three times the measured one.", "The onsets share the error of HSE06's gap. In our tests on 44 magnetic insulators of 3d metals, HSE06 missed the measured gap, mostly an edge of absorption, by 0.7 eV on average, and was usually too wide.", "The remaining notes are on the crystal's structure and ground state.", "r²SCAN can choose the wrong magnetic order, or give one to a crystal that really has none."], "caution": "Some of these results are doubtful; see the notes after them.", "structure": {"cell": {"a": 12.137, "b": 7.008, "c": 7.302, "beta": 123.7}, "sites": [["Li", "2a", 0, 0, 0], ["Li", "2a", 0.4832, 0, 0.979], ["Li", "4b", 0.2336, 0.2322, 0.0003], ["Cr", "2a", 0.9883, 0, 0.4933], ["Ti", "2a", 0.499, 0, 0.4952], ["Ti", "4b", 0.2309, 0.271, 0.4956], ["S", "2a", 0.2272, 0, 0.7205], ["S", "2a", 0.2471, 0, 0.2767], ["S", "2a", 0.7384, 0, 0.7508], ["S", "2a", 0.745, 0, 0.2574], ["S", "4b", 0.4812, 0.2559, 0.7209], ["S", "4b", 0.4903, 0.2535, 0.2573]], "relaxed_in": "r²SCAN", "starting_structure": "a calculated one, made by putting other elements into a structure from the Materials Project or the Crystallography Open Database and relaxing it with the learned potential PET-OMat"}, "values": {"refractive_index_at_long_wavelengths": 2.98, "electronic_permittivity": 8.88, "refractive_index_at_589_nm": 3.96, "refractive_index_at_589_nm_by_polarisation": {"perpendicular to the ab plane": 2.79, "along b": 4.29, "along a": 4.61}, "birefringence_at_long_wavelengths": 0.67, "birefringence_at_589_nm": 1.826, "abbe_number": null, "onset_of_direct_absorption_at_1_per_μm_eV": 1.66, "onset_above_band_gap_eV": 0.37, "onset_of_direct_absorption_at_10_per_μm_eV": 1.81, "direct_absorption_at_589_nm_per_μm": 17, "efficiency_of_an_ideal_solar_cell_0.5_μm_thick_by_direct_absorption_percent": 22.1}, "ground_state": {"method": "r²SCAN", "program": "dft", "energy_above_hull_meV_per_atom": 18, "magnetic_order": "antiferromagnetic"}, "notes_on_the_results": {"notes": ["Every transition is moved up by 1.16 eV, which makes the least direct gap 1.47 eV, as in HSE06. The band gap in HSE06 is 1.29 eV, and without phonons nothing is absorbed between the two. The calculated cell, of 32 atoms, is nearly 8 copies of a smaller one, whose bands it folds together, so the least direct gap here may be an indirect gap of that smaller cell.", "The transition across r²SCAN's least direct gap is forbidden or nearly so: its Kane energy 2|p|²/m is under 0.01 eV. The first transition at that point whose mean Kane energy is 1 eV or more lies 2.54 eV higher.", "The polarisations' onsets lie close together: their spread, from where one reaches 1 per μm to where all do, is 0.06 eV.", "Up to 8 eV, the mean ε₂, smoothed by 0.1 eV, has peaks of 12 at 2.3 eV and 9.7 at 5.6 eV.", "Light of 589 nm lies above the direct gap, so the index there is the real part of a complex one, which we haven't tested and which can change fast with the wavelength. The mean index doesn't rise from 656 nm to 486, where it is 3.69 and 2.44, so it has no Abbe number.", "Sunlight (AM1.5G) offers 36.0 mA/cm² above the band gap of 1.29 eV, of which a film 500 nm thick on a mirror, with no reflection at its front, absorbs 24.3 by direct transitions. With only the radiative loss of a perfect absorber with that gap, a film's efficiency would be 22.1%. That is as uncertain as the absorption near the edge.", "The shift exceeds the gap that it corrects, so the strength of the absorption near the edge is uncertain. Where that absorption is strong, the index is uncertain too, even at long wavelengths. In a magnet one shift for all transitions is crude, and those within an ion's own shell, which colour many such crystals, are missing.", "The remaining notes are on the crystal's structure and ground state.", "The crystal's structure is within 0.1 Å of space group R3m.", "The crystal's relaxation began in space group R-3m with 16 atoms in the primitive cell, and didn't keep that symmetry.", "Against the structure on which the magnetic orders were first compared, the lowest one's relaxation strains the crystal by up to 1.0% and shifts atoms by up to 0.17 Å.", "Calculated moments can open a gap as narrow as this crystal's in one that is really a metal, as r²SCAN's do in TaSe₂, though a real gap may also be wider."]}, "run_times": {"this_property": ["HSE06 single point with band energies (32 atoms, 18 k-points, bands at 9 k-points, spin-polarised): 3.6 min on 16 vCPUs (Intel Xeon).", "r²SCAN single point with independent-particle optics (32 atoms, 72 k-points, 256 bands, k·p interpolation between the k-points, spin-polarised): 6.7 min on 16 vCPUs (Intel Xeon).", "r²SCAN single point with independent-particle optics (32 atoms, 72 k-points, 1 k-point for the optics, 78 empty bands, spin-polarised): 3.9 min on 16 vCPUs (Intel Xeon).", "Together these used 3.8 vCPU-hours."]}}